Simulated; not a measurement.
{"formula": "Cs3La2AcSe6", "space_group": "C2/m", "property": "spin–orbit splittings at the band edges", "method": {"name": "r²SCAN with spin–orbit coupling", "program": "dft", "known_error": "In our tests on 11 semiconductors with no atom heavier than tellurium, r²SCAN's split-off energies were typically 5% under the measured ones (in Carrier and Wei, arXiv:cond-mat/0403409), while its gaps are usually too narrow, and its spin splittings have had only one test against measurement (Sakano et al., arXiv:1205.3005)."}, "notes": ["The bands, and so the gap, were made self-consistent with spin–orbit coupling, with no atom moved.", "The crystal has an inversion, which with time reversal keeps every level twofold, so no band's spins are split.", "Coordinates of k are in the reciprocal axes of the conventional cell.", "The remaining notes are on the crystal's structure and ground state.", "The gap in r²SCAN+rVV10 is typically 20 to 30% too narrow, by our tests.", "With spin–orbit coupling a gap in r²SCAN+rVV10 is usually too narrow, so it needn't be nearer the real one than the gap without."], "caution": "Some of these results are doubtful; see the notes after them.", "values": {"r²SCAN_gap_without_the_coupling_eV": 2.6, "r²SCAN_gap_with_the_coupling_eV": 2.46, "valence_top_at": "Γ", "conduction_bottom_at": "zone-boundary point k = (0, 1, 0)", "valence_spin_splitting_meV": 0, "valence_spin_splitting_coefficient_α_eV_Å": 0, "conduction_spin_splitting_meV": 0, "conduction_spin_splitting_coefficient_α_eV_Å": 0}, "structure": {"cell": {"a": 7.799, "b": 13.507, "c": 8.724, "beta": 107.34}, "sites": [["Cs", "2a", 0, 0, 0], ["Cs", "4g", 0, 0.3346, 0], ["La", "4h", 0, 0.1668, 0.5], ["Ac", "2d", 0, 0.5, 0.5], ["Se", "4i", 0.2241, 0, 0.6947], ["Se", "8j", 0.2355, 0.3296, 0.6953]], "relaxed_in": "r²SCAN+rVV10", "starting_structure": "a calculated one from the Alexandria database"}, "ground_state": {"method": "r²SCAN+rVV10", "program": "dft", "energy_above_hull_meV_per_atom": 2, "magnetic_order": "none"}, "notes_on_the_results": {"notes": ["Without the coupling, the valence edge at Γ has three levels within 132 meV. With it, the second pair of levels there lies 102 meV lower than the first, and the third 415 meV lower. The closest fit to one threefold level has a split-off energy of 346 meV. That doesn't count as a value, since without the coupling another level lies only 203 meV beyond them, and may be among those pairs.", "Without the coupling, the conduction edge isn't a threefold level that lies clear of the other bands, so it gets no split-off energy."]}, "run_times": {"this_property": ["r²SCAN single point, 2 runs (12 atoms): 31 s (3×3×3 k-mesh) and 59 s (100 k-points) on 4 vCPUs (Intel Xeon).", "r²SCAN single point with band energies, 3 runs (12 atoms, 3×3×3 k-mesh): from 15 s (bands at 45 k-points) to 26 s (bands at 81 k-points) on 16 vCPUs (Intel Xeon), summing to 57 s.", "r²SCAN+SOC single point with band energies (12 atoms, 3×3×3 k-mesh, with a search for the band edges over many further k-points): 12 min on 16 vCPUs (Intel Xeon).", "Together these used 3.5 vCPU-hours."]}}